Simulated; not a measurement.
{"formula": "Ru2MoSi", "space_group": "P4/mmm", "property": "electric field gradients and quadrupole couplings", "method": {"name": "r²SCAN", "program": "dft", "known_error": "In our tests on 74 crystals, 83 quadrupole couplings of various elements lay typically 10% from the measured ones, and within 25% four times in five, though small ones can be far off."}, "notes": ["The gradients are for atoms at rest. Vzz is the tensor's principal value of largest size. A coupling is the size of eQVzz/h, for the isotope's tabulated quadrupole moment Q (Stone, IAEA, INDC(NDS)-0833, 2021)."], "caution": "Some of these results are doubtful; see the notes after them.", "structure": {"cell": {"a": 2.859, "c": 6.566}, "sites": [["Ru", "2g", 0, 0, 0.2818], ["Mo", "1c", 0.5, 0.5, 0], ["Si", "1d", 0.5, 0.5, 0.5]], "relaxed_in": "r²SCAN", "starting_structure": "a calculated one from the Alexandria database"}, "values": {"sites": {"Ru": {"Vzz_1e21_V_per_m2": 1.44, "asymmetry": 0.0, "isotope": "101Ru", "quadrupole_coupling_size_MHz": 16.0, "highest_NQR_line_MHz": 4.79}, "Mo": {"Vzz_1e21_V_per_m2": 5.25, "asymmetry": 0.0, "Vzz_axis": "along c", "isotope": "95Mo", "quadrupole_coupling_size_MHz": 2.79, "highest_NQR_line_MHz": 0.838}, "Si": {"Vzz_1e21_V_per_m2": -1.59, "asymmetry": 0.0}}}, "ground_state": {"method": "r²SCAN", "program": "dft", "energy_above_hull_meV_per_atom": 0, "magnetic_order": "none"}, "notes_on_the_results": {"notes": ["By Löwdin's projections, Mo's d orbitals hold 5.13 electrons, and dxy + dx²−y² − (dxz + dyz)/2 − dz² is +0.18, with z along the axis of Vzz. These counts move charge from anions to cations, so they compare only between sites with like neighbours, and to about 0.03 electron. A positive imbalance makes Vzz more positive, but uneven p orbitals, which aren't counted, often outweigh it.", "At Ru and Si, a coarser mesh of k-points may change the gradient by up to a quarter, or by 0.04 × 10²¹ V/m² where it is small."]}, "run_times": {"this_property": ["r²SCAN single point with electric field gradients (4 atoms, 18,816 k-points): 12 s on 16 vCPUs (AMD EPYC).", "r²SCAN single point with electric field gradients (4 atoms, 7,056 k-points): 20 s on 4 vCPUs (AMD EPYC).", "r²SCAN single point (4 atoms, 3,920 k-points): 27 s on 4 vCPUs (AMD EPYC).", "Together these used 6.3 vCPU-minutes."]}}